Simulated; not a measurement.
{"formula": "CaFeF5", "space_group": "C2/c", "property": "electric field gradients and quadrupole couplings", "method": {"name": "r²SCAN+U (U = 2.5 eV on Fe)", "program": "dft", "known_error": "In our tests on 74 crystals, none a known magnet or with a U, 83 quadrupole couplings lay typically 10% from the measured ones, but small ones can be far off, and in four salts with nearly degenerate d orbitals Fe's Mössbauer splittings were mostly 1.6 to 3 times too large."}, "notes": ["The gradients are for atoms at rest. Vzz is the tensor's principal value of largest size. A coupling is the size of eQVzz/h, for the isotope's tabulated quadrupole moment Q (Stone, IAEA, INDC(NDS)-0833, 2021). A site's number counts its element's sites in the structure's order.", "The gradients are those of the magnetic state, whose order, uneven filling of the orbitals or slight distortion can give a site a gradient or an asymmetry that the structure's symmetry forbids. Where it makes a site's atoms differ, the largest is given. An NQR line leaves out the hyperfine field of that order, which would split it.", "The remaining notes are on the crystal's structure and ground state.", "In our tests on five chlorides and bromides, the gap in r²SCAN with a U was up to 1.5 eV too narrow. We have tested no fluoride, whose gap may be several eV too narrow.", "r²SCAN+U can choose the wrong magnetic order, or give one to a crystal that really has none."], "caution": "Some of these results are doubtful; see the notes after them.", "structure": {"cell": {"a": 9.028, "b": 6.488, "c": 7.647, "beta": 115.16}, "sites": [["Ca", "4e", 0, 0.4553, 0.25], ["Fe", "4a", 0, 0, 0], ["F", "4e", 0, 0.0783, 0.25], ["F", "8f", 0.0125, 0.2965, 0.9706], ["F", "8f", 0.2303, 0.022, 0.6191]], "relaxed_in": "r²SCAN+U (U = 2.5 eV on Fe)", "starting_structure": "a calculated one from the Open Quantum Materials Database"}, "values": {"sites": {"Ca": {"Vzz_1e21_V_per_m2": -2.41, "asymmetry": 0.57, "Vzz_axis": "towards a neighbouring F", "isotope": "43Ca", "quadrupole_coupling_size_MHz": 2.38, "highest_NQR_line_MHz": 0.492}, "Fe": {"Vzz_1e21_V_per_m2": 5.97, "asymmetry": 0.97}, "F1": {"Vzz_1e21_V_per_m2": 9.2, "asymmetry": 0.61}, "F2": {"Vzz_1e21_V_per_m2": 6.15, "asymmetry": 0.78}, "F3": {"Vzz_1e21_V_per_m2": 7.73, "asymmetry": 0.08}}}, "ground_state": {"method": "r²SCAN+U", "program": "dft", "energy_above_hull_meV_per_atom": 17, "magnetic_order": "antiferromagnetic"}, "notes_on_the_results": {"notes": ["Where the asymmetry is near 1, Vzz's sign and axis say little.", "The remaining notes are on the crystal's structure and ground state.", "The crystal's relaxation moved far from the starting structure."]}, "run_times": {"this_property": ["r²SCAN+U single point with electric field gradients (28 atoms, 105 k-points, spin-polarised): 61 s on 16 vCPUs (AMD EPYC)."]}}